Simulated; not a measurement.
{"formula": "Ti4MnRu3", "space_group": "P4/mmm", "property": "magnetic ordering temperature, exchange couplings and magnons", "method": {"name": "r²SCAN linear response, with a classical Monte Carlo", "program": "The DFT code and UppASD 6.0.2"}, "notes": ["The spins are turned slightly, with all the electrons free to relax, and the energy is mapped on E = −Σ J e·e over pairs of unit vectors, so a positive J favours parallel spins.", "The Curie–Weiss temperature is much rougher than an ordering temperature, and can have the wrong sign where couplings compete.", "A coupling's neighbours are the number of such pairs that an atom of its first site has, on average.", "An element's sites are numbered as they come in the structure.", "The remaining notes are on the crystal's structure and ground state.", "r²SCAN can give a metal moments that are too large, or that the real one lacks, and can choose the wrong order."], "caution": "Some of these results are doubtful; see the notes after them.", "values": {"curie_temperature_K": 1000, "mean_field_temperature_K": 1580, "curie_weiss_temperature_K": 1580, "model_keeps_the_order": true, "magnon_bandwidth_meV": 495, "mean_spins_by_hirshfeld_partitioning_μB": {"Mn": 2.41}, "chief_couplings": [{"pair": "Mn–Mn", "distance_Å": 3.06, "neighbours": 4, "J_meV": 69.1}, {"pair": "Mn–Mn", "distance_Å": 4.33, "neighbours": 4, "J_meV": 12.1}, {"pair": "Mn–Mn", "distance_Å": 6.12, "neighbours": 4, "J_meV": 16.0}, {"pair": "Mn–Mn", "distance_Å": 6.84, "neighbours": 8, "J_meV": 1.9}, {"pair": "Mn–Mn", "distance_Å": 12.29, "neighbours": 2, "J_meV": -1.6}]}, "structure": {"cell": {"a": 3.058, "c": 12.287}, "sites": [["Ti", "2g", 0, 0, 0.1259], ["Ti", "2g", 0, 0, 0.3748], ["Mn", "1c", 0.5, 0.5, 0], ["Ru", "1d", 0.5, 0.5, 0.5], ["Ru", "2h", 0.5, 0.5, 0.2503]], "relaxed_in": "r²SCAN", "starting_structure": "a calculated one from the Alexandria database"}, "ground_state": {"method": "r²SCAN", "program": "dft", "energy_above_hull_meV_per_atom": 5, "magnetic_order": "ferrimagnetic", "kind_of_order_is_decided_in_this_method": false}, "notes_on_the_results": {"notes": ["In this calculation it is a metal. The moment on Ti1 (0.64 μB) counts as induced, and not as a spin. Induced moments are by Hirshfeld's partitioning. The spins of Mn are given the atoms' own moments, by Hirshfeld's partitioning, since the DFT code's figure for the moment that turns with each is much smaller, or of the other sign. The magnons depend on that choice, and are rough.", "All of one atom's couplings add up to: Mn +408 meV. The model fades them out between 12 and 24 Å, and each sum is of the faded ones, though the chief couplings are given whole.", "In the model this order is stable against every small turn, so no spiral, canting or other order lies lower.", "In one direction its order has next to no stiffness, since its layers or chains are hardly coupled or since couplings cancel, and a lone layer or chain of such spins never quite orders. So the Monte Carlo's figure is only an estimate: the temperature at which the order spreads across the finite sample that was simulated, or across one of its layers. Whether and where the real crystal orders would depend on its anisotropy and on quantum fluctuations, which are left out.", "The magnons are from linear spin-wave theory without anisotropy, and the stiffness D of ħω = Dq² is 1630 meV Å², the geometric mean of three principal values that run from 400 to 3300. That is an exchange stiffness A of 6.3 pJ/m. The stiffness is for the crystal's own net moment, which is 0.46 times the sum of the model's spins. With the two so far apart, neither stiffness is given as a value. The higher magnons would be broadened by the electrons' spin flips.", "The response is on a k-mesh of 784 points, with a smearing of 0.1 eV.", "A metal's distant couplings converge slowly. In our test on 142 metals of up to 16 atoms, by the force theorem, a k-mesh 1.5 times as fine, with the couplings faded out by 36 Å, changed the mean-field temperature by a median 1%. It changed those stiffnesses and magnon speeds that we would give as values by a median 3%, and one in ten by over 14%, and it reversed the order's stability against small turns in 9 of the metals.", "The remaining notes are on the crystal's structure and ground state.", "The magnetic order is undecided, since the lowest states are too close to rank with confidence."]}, "run_times": {"this_property": ["r²SCAN single point (8 atoms, 243 k-points, spin-polarised, light settings): 11 s on 4 vCPUs (AMD EPYC).", "r²SCAN single point with exchange couplings (8 atoms, 784 k-points, spin-polarised): 9.3 min on 4 vCPUs (Intel Xeon).", "UppASD, classical Heisenberg Monte Carlo temperature scan with the model's ground state and spin waves (1 spin and 241 couplings per cell, supercells of some thousands of spins): 5.3 min on 2 vCPUs (AMD EPYC).", "Together these used 49 vCPU-minutes."]}}